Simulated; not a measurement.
{"formula": "LuSb2O4I", "space_group": "P4/mmm", "property": "electric field gradients and quadrupole couplings", "method": {"name": "r²SCAN", "program": "dft", "known_error": "In our tests on 74 crystals, 83 quadrupole couplings of various elements lay typically 10% from the measured ones, and within 25% four times in five, though small ones can be far off."}, "notes": ["The gradients are for atoms at rest. Vzz is the tensor's principal value of largest size. A coupling is the size of eQVzz/h, for the isotope's tabulated quadrupole moment Q (Stone, IAEA, INDC(NDS)-0833, 2021).", "Spin–orbit coupling is left out, which can move the gradients at and beside Lu, Sb and I. In our tests it moved some heavy elements' by next to nothing, and Bi's in Bi₂Se₃ by over half.", "The remaining notes are on the crystal's structure and ground state.", "With spin–orbit coupling a gap in r²SCAN is usually too narrow, so it needn't be nearer the real one than the gap without."], "caution": "Some of these results are doubtful; see the notes after them.", "structure": {"cell": {"a": 3.79, "c": 9.497}, "sites": [["Lu", "1a", 0, 0, 0], ["Sb", "2h", 0.5, 0.5, 0.2525], ["O", "4i", 0, 0.5, 0.1429], ["I", "1b", 0, 0, 0.5]], "relaxed_in": "r²SCAN", "starting_structure": "a calculated one from the Alexandria database"}, "values": {"sites": {"Lu": {"Vzz_1e21_V_per_m2": -5.05, "asymmetry": 0.0, "isotope": "175Lu", "quadrupole_coupling_size_MHz": 426, "highest_NQR_line_MHz": 91.3}, "Sb": {"Vzz_1e21_V_per_m2": -16.8, "asymmetry": 0.0, "isotope": "121Sb", "quadrupole_coupling_size_MHz": 220, "highest_NQR_line_MHz": 66.1}, "O": {"Vzz_1e21_V_per_m2": 7.22, "asymmetry": 0.8, "isotope": "17O", "quadrupole_coupling_size_MHz": 4.47, "highest_NQR_line_MHz": 1.22}, "I": {"Vzz_1e21_V_per_m2": 20.8, "asymmetry": 0.0, "Vzz_axis": "along c", "isotope": "127I", "quadrupole_coupling_size_MHz": 345, "highest_NQR_line_MHz": 104}}}, "ground_state": {"method": "r²SCAN", "program": "dft", "energy_above_hull_meV_per_atom": 19, "magnetic_order": "none"}, "notes_on_the_results": {"notes": ["By Löwdin's projections, I's p orbital along the axis of Vzz holds 1.75 electrons, and the two across it 1.83 each on average. These counts move charge from anions to cations, so they compare only between sites with like neighbours, and to about 0.03 electron. In our tests an imbalance of under 0.2 electron followed the gradient poorly.", "Where the asymmetry is near 1, Vzz's sign and axis say little.", "The remaining notes are on the crystal's structure and ground state.", "At its size, the gap in r²SCAN is typically 20 to 40% too narrow, by our tests, and can be under half the real one."]}, "run_times": {"this_property": ["r²SCAN single point with electric field gradients (8 atoms, 294 k-points): 9 s on 4 vCPUs (Intel Xeon).", "r²SCAN single point (8 atoms, 294 k-points): 13 s on 4 vCPUs (Intel Xeon).", "Together these used 88 vCPU-seconds."]}}